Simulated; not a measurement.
{"formula": "ZnPd(NH3)4(C2O4)2·4H2O", "space_group": "I222", "property": "spin–orbit splittings at the band edges", "method": {"name": "r²SCAN with spin–orbit coupling", "program": "dft", "known_error": "In our tests on 11 semiconductors with no atom heavier than tellurium, r²SCAN's split-off energies were typically 5% under the measured ones (in Carrier and Wei, arXiv:cond-mat/0403409), while its gaps are usually too narrow, and its spin splittings have had only one test against measurement (Sakano et al., arXiv:1205.3005)."}, "notes": ["The bands, and so the gap, were made self-consistent with spin–orbit coupling, with no atom moved.", "Coordinates of k are in the reciprocal axes of the conventional cell.", "The remaining notes are on the crystal's structure and ground state.", "In a crystal of molecules, the gap in r²SCAN+rVV10 was typically 35 to 45% narrower than by G₀W₀ in our tests."], "values": {"r²SCAN_gap_without_the_coupling_eV": 3.58, "r²SCAN_gap_with_the_coupling_eV": 3.53, "valence_top_at": "near k = (0.5, 0.5, 0.33)", "conduction_bottom_at": "Γ", "valence_spin_splitting_meV": 0, "valence_spin_splitting_coefficient_α_eV_Å": "under 0.05", "conduction_spin_splitting_meV": 0, "conduction_spin_splitting_coefficient_α_eV_Å": "under 0.05"}, "structure": {"cell": {"a": 7.094, "b": 7.118, "c": 15.013}, "sites": [["N", "8k", 0.0027, 0.2068, 0.5952], ["H", "8k", 0.0016, 0.3617, 0.9456], ["H", "8k", 0.0175, 0.1481, 0.6569], ["H", "8k", 0.1171, 0.2867, 0.4046], ["H", "8k", 0.1103, 0.5048, 0.8124], ["H", "8k", 0.1133, 0.2975, 0.5873], ["Zn", "2a", 0, 0, 0], ["Pd", "2c", 0, 0, 0.5], ["C", "8k", 0.1101, 0.0052, 0.8191], ["O", "4g", 0, 0.2852, 0], ["O", "4j", 0, 0.5, 0.148], ["O", "8k", 0.1877, 0.0145, 0.7453], ["O", "8k", 0.1909, 0.0037, 0.8945]], "relaxed_in": "r²SCAN+rVV10", "starting_structure": "a calculated one from the Materials Project"}, "ground_state": {"method": "r²SCAN+rVV10", "program": "dft", "energy_above_hull_meV_per_atom": 57, "magnetic_order": "none"}, "notes_on_the_results": {"notes": ["Without the coupling, neither edge is a threefold level that lies clear of the other bands, so no split-off energy is given.", "Spins at the valence edge: the band's two branches lie within 1 meV of each other. Near the zone-boundary point k = (0.5, 0.5, 0) they have no splitting that is linear in k, or one with a coefficient under 0.05 eV Å.", "Spins at the conduction edge: the band's two branches lie within 1 meV of each other. Near Γ they have no splitting that is linear in k, or one with a coefficient under 0.05 eV Å."]}, "run_times": {"this_property": ["r²SCAN single point (42 atoms, 32 k-points): 27 s on 4 vCPUs (Intel Xeon).", "r²SCAN single point (42 atoms, 120 k-points): 26 s on 16 vCPUs (Intel Xeon).", "r²SCAN single point with band energies, 2 runs (42 atoms, 32 k-points): 14 s (bands at 15 k-points) and 18 s (bands at 31 k-points) on 16 vCPUs (Intel Xeon).", "r²SCAN+SOC single point with band energies (42 atoms, 32 k-points, with a search for the band edges over many further k-points): 3.6 min on 16 vCPUs (Intel Xeon).", "Together these used 75 vCPU-minutes."]}}